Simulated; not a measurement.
{"formula": "Gd3ZnAlS7", "space_group": "P6_3", "property": "magnetic ordering temperature, exchange couplings and magnons", "method": {"name": "r²SCAN fit to collinear orders' energies, with a classical Monte Carlo", "program": "The DFT code and UppASD 6.0.2", "known_error": "Our tests had too few crystals with such spins to give its error."}, "notes": ["These values belong to the calculated collinear order, which may well not be the real one, and another order would have others.", "The couplings are from the energies of collinear orders, with the relaxed crystal held. 14 runs were made, in cells of up to 48 atoms. The k-meshes have 12 to 36 points.", "The model leaves out anisotropy, which can hold a collinear order against a small gain.", "The Curie–Weiss temperature is much rougher than an ordering temperature, and can have the wrong sign where couplings compete.", "A coupling's neighbours are the number of such pairs that an atom of its first site has, on average.", "With the same couplings, quantum spins S would have mean-field and Curie–Weiss temperatures (S + 1)/S times as large as these classical ones.", "The model leaves out the spins' dipolar energy, which matters where they order at a few kelvin.", "The remaining notes are on the crystal's structure and ground state.", "The gap in r²SCAN is typically 20 to 30% too narrow, by our tests.", "r²SCAN can choose the wrong magnetic order, or give one to a crystal that really has none."], "caution": "Some of these results are doubtful; see the notes after them.", "values": {"neel_temperature_K": null, "mean_field_temperature_K": null, "curie_weiss_temperature_K": -5.6, "model_keeps_the_order": false, "magnon_bandwidth_meV": null, "mean_spins_with_what_they_induce_μB": {"Gd": 7.0}, "chief_couplings": [{"pair": "Gd–Gd", "distance_Å": 4.27, "neighbours": 2, "spins": "67% opposed", "J_meV": -0.2}, {"pair": "Gd–Gd", "distance_Å": 4.48, "neighbours": 2, "spins": "33% opposed", "J_meV": 0.14}, {"pair": "Gd–Gd", "distance_Å": 4.48, "neighbours": 2, "spins": "33% opposed", "J_meV": -0.03}, {"pair": "Gd–Gd", "distance_Å": 5.58, "neighbours": 2, "spins": "opposed", "J_meV": -0.14}, {"pair": "Gd–Gd", "distance_Å": 5.6, "neighbours": 2, "spins": "67% opposed", "J_meV": -0.52}, {"pair": "Gd–Gd", "distance_Å": 6.74, "neighbours": 2, "spins": "opposed", "J_meV": 0.03}]}, "structure": {"cell": {"a": 9.785, "c": 6.21}, "sites": [["Gd", "6c", 0.1524, 0.3792, 0], ["Zn", "2a", 0, 0, 0.1602], ["Al", "2b", "1/3", "2/3", 0.4224], ["S", "2b", "1/3", "2/3", 0.7843], ["S", "6c", 0.0948, 0.572, 0.2686], ["S", "6c", 0.1099, 0.2561, 0.5795]], "relaxed_in": "r²SCAN", "starting_structure": "a calculated one from the Materials Project"}, "ground_state": {"method": "r²SCAN", "program": "dft", "energy_above_hull_meV_per_atom": 41, "magnetic_order": "antiferromagnetic", "kind_of_order_is_decided_in_this_method": false}, "notes_on_the_results": {"notes": ["They are fitted to E = −Σ J e·e over pairs of unit vectors, so a positive J favours parallel spins. There are 7 couplings, out to 6.7 Å, which take in those of longer bonds. Of the couplings, 1 is too small to tell from none, and taken as none. The fit misses the energies by 0.01 meV per spin, where those energies span 1.1 meV per spin.", "All of one atom's couplings add up to: Gd +0.78 meV. In such a sum each counts as positive where it favours this order. In the model, parallel spins lie 1.1 meV per spin above this order, with the structure held.", "Cooled in UppASD, the model ends in a spiral or canted state, 0.19 meV per spin below this order. That gain is 32.8% of the cooled state's energy. In that state the Gd–Gd pairs at 5.60 Å that are parallel in this order have a mean cosine of −0.50, and the Gd–Gd pairs at 5.60 Å that are opposed in this order have a mean cosine of −0.50.", "In a classical Monte Carlo (UppASD) the cooled state orders at 1.9 K, against 4.5 K in mean field. Since that state isn't the collinear order that was calculated, neither of its temperatures is given as a value.", "The remaining notes are on the crystal's structure and ground state.", "The crystal's relaxation moved far from the starting structure.", "The magnetic order is undecided, since the lowest states are too close to rank with confidence."]}, "run_times": {"this_property": ["r²SCAN single point, 13 runs (spin-polarised): from 22 s (24 atoms, 36 k-points) to 49 s (48 atoms, 12 k-points) on 16 vCPUs, summing to 7.4 min.", "r²SCAN single point (24 atoms, 36 k-points, spin-polarised): 68 s on 4 vCPUs (AMD EPYC).", "UppASD, classical Heisenberg Monte Carlo temperature scan with the model's ground state (6 spins and 36 couplings per cell, supercells of some thousands of spins): 21 s on 16 vCPUs (Intel Xeon).", "Together these used 2.2 vCPU-hours."]}}